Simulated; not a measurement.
{"material": "amorphous SiO₂/largely crystalline HfO₂ with an oxide layer of 75% Nd and 25% Dy", "family": "dipole layers between amorphous silica and largely crystalline hafnia", "design": {"dopant": "Dy", "codopant": "Nd", "share": 75}, "added_cations_1e14_per_cm2": {"Dy": 1.81, "Nd": 5.44}, "method": "Learned potentials made this structure. NEP89 quenched the two films, and PET-MAD relaxed them, and then, with every mass set to 25 u, melted the middle of the stack at 5000 K, held it at 3200 K for 4.5 ps, cooled it to 1400 K in 9 ps and then to 100 K, and relaxed it. r²SCAN in our DFT code at 500 eV (PAW, Γ point, dipole correction) then relaxed it for up to 12 steps, towards 0.12 eV/Å. Atoms tagged 0 stayed where the potentials put them, and those tagged 2 moved as one body. The undoped stacks' and crystalline oxides' values were calculated beforehand in our DFT code, with the same PAW files. A threshold shift is the vacuum step of a blank, which is the same stack with a layer of HfO₂, less this stack's. The learned potential is poor for open 4f shells, so it melted Y in place of Dy, and only the DFT relaxation tells the two apart. There Dy is trivalent, with its 4f electrons held in the core, so their levels are left out of the gap. The learned potential is poor for open 4f shells, so it melted La in place of Nd, and only the DFT relaxation tells the two apart. There Nd is trivalent, with its 4f electrons held in the core, so their levels are left out of the gap.", "check_against_measurements": "This method missed its check: for six elements, differences between mean shifts were 0.32 V off, where 0.25 was allowed and predicting no change gives 0.44. That supports a large change's direction, and not its size. The other quantities are unchecked. Measured with Dy alone, in other stacks: about −0.25 V from a 1 nm cap, of which an unknown share reached the interface (Van Elshocht et al., Journal of Vacuum Science and Technology B 27, 209, 2009). No measured shift was compared for Nd.", "limits": "There is no silicon channel, gate metal or fixed charge, and the layer was put at the interface by hand. The potentials have no explicit long-range electrostatics. PET-MAD's energies favour large dipoles more than r²SCAN's do, so it probably exaggerates differences between layers. The slab's free faces can set its gap. The melt's height is fixed by an assumed volume for each oxide, which the added thickness mostly repeats.", "note": "This is one small glass. Its step scatters from glass to glass by 0.6 to 1.2 V, depending on the layer, so only the mean of many is a prediction. A state's shares are as our DFT code divides it among the atoms, and another division would give other shares.", "caution": "Some of these results are doubtful; see the notes after them.", "zero_of_the_shifts": "The blank only adds HfO₂ to HfO₂, which should shift nothing, yet its vacuum step lies 0.26 ± 0.05 V from that of the stack with no layer, for an unknown cause. So the zero of these shifts is unsure by about that much, and those from the blank were mostly more negative than the measured ones.", "threshold_shift_of_all_cells_V": {"mean": -0.584, "standard_error": 0.072, "cells": 128, "mean_from_the_stack_with_no_layer": -0.319}, "r2SCAN": {"vacuum_step_hafnia_less_silica_eV": -1.431, "slab_gap_eV": 4.078, "highest_filled_state_shares": {"O": 0.95, "Si": 0.0, "Hf": 0.05, "Dy": 0.0, "Nd": 0.0}, "lowest_empty_state_shares": {"O": 0.41, "Si": 0.0, "Hf": 0.57, "Dy": 0.01, "Nd": 0.01}, "threshold_shift_V": 0.377, "largest_force_left_eV_per_angstrom": 0.191, "dopants": {"Dy": {"effective_coordination_number": 5.19, "oxygen_bond_angstrom": 2.262, "share_of_its_oxygens_on_Si": 0.36, "share_of_its_oxygens_on_Hf": 0.73}, "Nd": {"effective_coordination_number": 5.87, "oxygen_bond_angstrom": 2.427, "share_of_its_oxygens_on_Si": 0.46, "share_of_its_oxygens_on_Hf": 0.61}}, "Si_O_Si_bridges": 39, "oxygens_on_one_Si": 18, "O_O_bonds": 0}, "structure_from_the_learned_potentials": {"cell_angstrom": [10.5, 10.5, 30.0], "elements": "O Si O O O Si Si Si Si O O Si O O Si O O Si O O O Si O O O O O Si Si Si O O O O O Si O Si O Si O O O Si Si O O O Si Si O O Si O Si O O O O O O Si O O Si O O O O O O Si Hf O O Hf O Hf O Hf O O Hf O Hf O O O O O Hf Hf Hf O O Hf O O O Hf O Hf O Hf O O O O Hf Hf Hf Hf O Hf O O O Hf O O O O O Hf O Hf O O O O Hf O O O O Hf O O O O O Hf O O Dy O O O O O O Nd Nd O Nd Dy O O O O Nd Nd O Nd", "tags": "00010110100001111010110111100011010001011100000110011110100001100101011122221121112222111111222122112222111122111222211221212211111221112122221111111111111111111111", "positions_angstrom": [[9.705, 2.914, 5.576], [5.353, 4.503, 6.987], [2.316, 9.972, 6.101], [6.279, 3.306, 10.74], [0.91, 6.389, 7.917], [1.11, 4.5, 13.605], [1.596, 8.51, 11.404], [0.956, 6.766, 6.318], [0.644, 5.951, 18.08], [6.154, 0.969, 8.183], [7.594, 1.298, 6.014], [10.492, 2.656, 8.727], [0.578, 3.699, 7.631], [8.178, 8.094, 10.879], [4.787, 2.675, 11.149], [1.903, 7.346, 10.347], [1.695, 9.91, 10.59], [9.18, 1.547, 6.353], [5.324, 10.026, 10.335], [6.654, 5.392, 6.608], [4.708, 6.512, 12.922], [7.916, 9.681, 20.196], [1.204, 1.643, 9.105], [10.436, 7.41, 18.365], [1.078, 3.024, 14.279], [4.778, 1.696, 12.431], [0.322, 4.585, 12.193], [7.882, 5.614, 7.613], [3.874, 9.891, 6.638], [2.011, 6.292, 9.103], [0.138, 8.14, 12.086], [6.664, 6.027, 10.452], [5.508, 2.968, 6.47], [2.692, 8.662, 12.59], [10.183, 0.298, 6.003], [0.75, 9.684, 6.566], [4.953, 0.424, 5.935], [8.072, 6.774, 9.942], [9.308, 1.839, 7.952], [4.25, 4.936, 12.826], [8.417, 1.83, 12.479], [2.71, 4.91, 13.408], [0.666, 5.363, 5.494], [6.073, 1.426, 6.617], [3.725, 6.947, 6.8], [9.153, 5.271, 6.769], [5.13, 4.514, 8.608], [1.528, 4.956, 9.895], [0.063, 4.777, 10.624], [10.303, 4.247, 6.31], [4.221, 5.457, 6.343], [9.949, 3.401, 10.041], [0.703, 0.141, 9.546], [8.827, 9.868, 12.724], [6.338, 4.563, 9.733], [3.804, 10.355, 8.202], [0.481, 0.906, 12.569], [2.442, 7.147, 5.864], [4.506, 8.368, 6.563], [0.769, 9.697, 8.2], [0.193, 8.203, 6.101], [9.019, 8.307, 12.272], [8.352, 7.54, 13.532], [7.91, 7.113, 8.264], [4.909, 0.551, 9.152], [5.397, 4.155, 13.696], [7.689, 4.542, 8.834], [4.262, 1.893, 9.831], [3.37, 6.848, 8.396], [3.08, 9.564, 15.195], [9.466, 5.965, 10.312], [9.495, 0.739, 11.99], [0.954, 6.618, 24.067], [0.946, 2.616, 22.499], [0.954, 5.141, 22.683], [4.452, 1.364, 24.079], [7.809, 0.709, 19.63], [6.798, 1.22, 17.76], [2.703, 5.467, 24.499], [3.23, 1.85, 17.907], [0.247, 0.331, 15.372], [5.694, 10.331, 14.233], [6.201, 4.027, 22.973], [6.204, 0.216, 24.506], [0.95, 1.361, 24.079], [7.95, 10.394, 22.685], [4.962, 1.33, 19.332], [2.413, 1.587, 19.915], [2.534, 9.445, 20.77], [6.105, 9.759, 17.873], [8.081, 4.907, 17.361], [1.556, 9.907, 16.654], [7.952, 6.617, 24.07], [4.448, 7.865, 22.492], [0.952, 10.396, 22.678], [0.979, 3.395, 20.128], [2.7, 2.658, 24.453], [7.947, 2.617, 22.493], [7.846, 3.033, 18.38], [4.891, 9.928, 16.015], [6.204, 7.907, 24.447], [7.951, 1.366, 24.077], [4.453, 10.392, 22.69], [2.702, 4.025, 22.977], [9.57, 4.029, 20.864], [6.31, 3.571, 20.776], [4.084, 3.724, 18.467], [7.979, 0.822, 16.274], [6.202, 9.279, 22.975], [9.701, 9.282, 22.964], [4.472, 2.934, 20.41], [0.976, 0.129, 20.233], [10.165, 1.725, 20.25], [4.452, 6.612, 24.074], [2.696, 7.91, 24.444], [9.694, 2.661, 24.455], [7.948, 7.867, 22.484], [9.45, 7.069, 19.988], [2.775, 3.992, 20.874], [9.703, 5.472, 24.497], [4.451, 5.141, 22.684], [0.614, 10.282, 18.363], [9.702, 7.912, 24.434], [4.097, 5.669, 17.706], [4.448, 2.613, 22.494], [2.7, 9.278, 22.97], [2.111, 6.103, 17.467], [8.083, 6.007, 19.206], [0.677, 8.298, 15.891], [6.434, 9.378, 20.816], [6.641, 7.648, 17.818], [9.703, 0.217, 24.495], [6.202, 5.466, 24.498], [8.1, 8.524, 19.048], [1.361, 3.035, 18.167], [8.238, 2.657, 20.39], [2.697, 0.215, 24.498], [10.123, 4.944, 17.278], [7.951, 5.144, 22.682], [0.954, 7.866, 22.481], [6.199, 2.658, 24.448], [9.7, 4.029, 22.978], [0.609, 5.478, 19.655], [9.501, 9.356, 20.79], [4.432, 9.486, 19.692], [8.094, 6.955, 16.535], [5.126, 1.488, 16.62], [6.14, 5.597, 17.415], [5.808, 8.131, 15.968], [2.241, 1.49, 16.226], [3.37, 10.192, 17.784], [6.411, 6.039, 14.766], [9.053, 8.991, 15.403], [4.734, 7.402, 18.661], [10.462, 2.574, 16.325], [1.965, 0.999, 13.936], [9.775, 0.333, 10.381], [7.777, 4.041, 15.603], [0.615, 5.637, 14.596], [4.132, 5.908, 15.787], [2.374, 7.075, 14.738], [5.042, 9.119, 12.27], [4.038, 4.12, 11.418], [6.705, 2.088, 13.968]]}, "structure_after_r2SCAN": {"cell_angstrom": [10.5, 10.5, 30.0], "elements": "O Si O O O Si Si Si Si O O Si O O Si O O Si O O O Si O O O O O Si Si Si O O O O O Si O Si O Si O O O Si Si O O O Si Si O O Si O Si O O O O O O Si O O Si O O O O O O Si Hf O O Hf O Hf O Hf O O Hf O Hf O O O O O Hf Hf Hf O O Hf O O O Hf O Hf O Hf O O O O Hf Hf Hf Hf O Hf O O O Hf O O O O O Hf O Hf O O O O Hf O O O O Hf O O O O O Hf O O Dy O O O O O O Nd Nd O Nd Dy O O O O Nd Nd O Nd", "tags": "00010110100001111010110111100011010001011100000110011110100001100101011122221121112222111111222122112222111122111222211221212211111221112122221111111111111111111111", "positions_angstrom": [[9.705, 2.914, 5.576], [5.353, 4.503, 6.987], [2.316, 9.972, 6.101], [6.226, 3.301, 10.739], [0.91, 6.389, 7.917], [1.17, 4.856, 13.549], [1.655, 8.534, 11.347], [0.956, 6.766, 6.318], [1.275, 6.128, 17.586], [6.154, 0.969, 8.183], [7.594, 1.298, 6.014], [10.492, 2.656, 8.727], [0.578, 3.699, 7.631], [8.219, 8.22, 10.752], [4.636, 2.847, 11.016], [1.951, 7.341, 10.331], [1.746, 9.946, 10.564], [9.18, 1.547, 6.353], [5.314, 10.108, 10.38], [6.654, 5.392, 6.608], [4.77, 6.753, 12.704], [8.712, 9.959, 19.761], [1.204, 1.643, 9.105], [11.011, 7.547, 17.918], [1.065, 3.451, 14.36], [4.322, 2.062, 12.397], [0.355, 4.688, 12.162], [7.882, 5.614, 7.613], [3.874, 9.891, 6.638], [2.011, 6.292, 9.103], [0.177, 8.191, 11.936], [6.718, 6.039, 10.466], [5.508, 2.968, 6.47], [2.724, 8.659, 12.537], [10.183, 0.298, 6.003], [0.75, 9.684, 6.566], [4.953, 0.424, 5.935], [8.096, 6.829, 9.921], [9.308, 1.839, 7.952], [4.364, 5.168, 12.609], [8.418, 1.942, 12.253], [2.86, 4.993, 13.309], [0.666, 5.363, 5.494], [6.073, 1.426, 6.617], [3.725, 6.947, 6.8], [9.153, 5.271, 6.769], [5.13, 4.514, 8.608], [1.532, 4.948, 9.869], [0.064, 4.811, 10.594], [10.303, 4.247, 6.31], [4.221, 5.457, 6.343], [9.953, 3.422, 10.035], [0.73, 0.145, 9.525], [9.152, 10.042, 12.677], [6.342, 4.582, 9.737], [3.804, 10.355, 8.202], [0.579, 1.445, 12.235], [2.442, 7.147, 5.864], [4.506, 8.368, 6.563], [0.769, 9.697, 8.2], [0.193, 8.203, 6.101], [9.098, 8.497, 12.103], [8.447, 7.733, 13.35], [7.91, 7.113, 8.264], [4.909, 0.551, 9.152], [5.601, 4.43, 13.365], [7.689, 4.542, 8.834], [4.224, 1.936, 9.752], [3.37, 6.848, 8.396], [3.886, 9.374, 14.898], [9.478, 6.006, 10.286], [9.604, 0.956, 11.843], [1.763, 6.972, 23.55], [1.755, 2.97, 21.982], [1.763, 5.495, 22.166], [5.261, 1.718, 23.563], [8.596, 0.992, 19.202], [7.544, 1.421, 17.359], [3.512, 5.821, 23.982], [3.938, 2.137, 17.384], [0.96, 0.58, 14.892], [6.095, 10.625, 13.811], [7.01, 4.381, 22.456], [7.013, 0.57, 23.989], [1.759, 1.715, 23.562], [8.759, 10.748, 22.168], [5.754, 1.604, 18.812], [3.227, 1.891, 19.482], [3.278, 9.767, 20.258], [6.831, 9.984, 17.495], [8.73, 5.158, 16.78], [2.343, 10.184, 16.056], [8.761, 6.971, 23.553], [5.258, 8.218, 21.975], [1.761, 10.75, 22.161], [1.796, 3.698, 19.673], [3.51, 3.012, 23.937], [8.756, 2.971, 21.977], [8.691, 3.213, 17.81], [5.587, 10.118, 15.657], [7.013, 8.261, 23.93], [8.76, 1.719, 23.561], [5.262, 10.746, 22.174], [3.511, 4.379, 22.461], [10.339, 4.377, 20.366], [7.098, 3.859, 20.248], [4.82, 3.979, 17.958], [8.913, 0.823, 16.1], [7.011, 9.633, 22.458], [10.51, 9.636, 22.447], [5.253, 3.204, 19.881], [1.741, 0.444, 19.699], [10.947, 2.063, 19.737], [5.262, 6.966, 23.558], [3.505, 8.264, 23.928], [10.503, 3.015, 23.939], [8.757, 8.221, 21.968], [10.073, 7.14, 19.555], [3.597, 4.329, 20.368], [10.512, 5.826, 23.98], [5.26, 5.495, 22.167], [1.433, 10.839, 17.761], [10.511, 8.266, 23.918], [4.746, 5.96, 17.325], [5.258, 2.967, 21.977], [3.51, 9.632, 22.453], [2.726, 6.343, 16.941], [8.732, 6.11, 18.749], [1.296, 8.597, 15.608], [7.199, 9.726, 20.358], [7.332, 7.863, 17.415], [10.512, 0.571, 23.978], [7.011, 5.819, 23.981], [8.789, 8.679, 18.729], [2.146, 3.261, 17.719], [9.017, 2.989, 19.869], [3.506, 0.569, 23.981], [10.77, 5.039, 16.874], [8.76, 5.498, 22.165], [1.763, 8.22, 21.964], [7.008, 3.012, 23.932], [10.509, 4.383, 22.462], [1.41, 5.704, 19.163], [10.319, 9.744, 20.281], [5.2, 9.786, 19.238], [8.787, 7.141, 16.151], [5.988, 1.735, 16.082], [6.774, 5.865, 17.016], [6.604, 8.394, 15.562], [3.068, 1.733, 15.631], [4.128, 10.507, 17.307], [6.858, 6.245, 14.385], [9.698, 9.19, 15.045], [5.398, 7.708, 18.236], [10.928, 2.406, 16.357], [2.214, 1.817, 13.444], [9.781, 0.323, 10.296], [8.087, 4.304, 15.111], [0.804, 6.192, 14.294], [4.758, 6.212, 15.439], [2.83, 7.208, 14.531], [4.99, 9.184, 12.316], [4.08, 4.414, 11.165], [6.762, 2.424, 13.658]]}, "notes_on_the_results": {"known_limit": "Where our DFT code holds a lanthanide's 4f shell in the core, it uses pslibrary's PAW files with an added f projector. That projector was set by agreement with VASP, so a repeat in VASP isn't wholly independent. "}, "run_times": ["melt and quench of 2 cells with the learned potential PET-MAD, 64 runs (164 atoms): 2,217 to 6,336 s each on 4 vCPUs (AMD EPYC, Intel Xeon).", "r²SCAN relaxation in our DFT code, 128 runs (164 atoms): 153 to 1,060 s each on 16 vCPUs (AMD EPYC, Intel Xeon).", "HSE06 single point in our DFT code, 4 runs (164 atoms): 430 to 1,171 s each on 16 vCPUs (AMD EPYC, Intel Xeon)."]}